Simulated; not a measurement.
{"formula": "HfIr2Au", "space_group": "P4/mmm", "property": "relaxed structure and formation energy", "method": {"name": "r²SCAN", "program": "our DFT code", "known_error": "On alloys and other crystals with few anions or none in our tests, it missed measured formation enthalpies by 0.05 eV per atom and volumes by 1.5% on average. Its competing phases and elements may have used any of our builds. Put on one zero, their energies agreed within 0.13 meV per atom in nine of ten, but about one magnetic run in fifty ended in another state."}, "notes": ["A learned potential took the relaxation's first steps, and DFT finished it. No distortion of lower symmetry was looked for, except any that an order of spins or orbitals brings, so the crystal may be unstable against one.", "The values with spin–orbit coupling rest on a further run, with no atom moved. All the others leave it out. In our tests on six compounds, our DFT code and VASP differed by 0.01 eV per atom on average in the coupling's effect on the formation energy.", "The hull is built from a list of measured and predicted phases of these elements, in the same method. Most of those were relaxed by a learned potential and then loosely by DFT, which in a few left the potential's cell as it was.", "In our tests the cohesive energies of 22 transition metals missed by 0.4 eV per atom on average, and a compound carries its elements' errors in proportion.", "The states at the Fermi level are averaged over about 0.1 eV.", "The formation energy is relative to hcp Hf, fcc Ir and fcc Au.", "Our list of phases has no other structure of this formula, so none was compared.", "This is the lowest state found from eight collinear starts."], "values": {"formation_energy_eV_per_atom": -0.64, "energy_above_hull_meV_per_atom": 93, "cohesive_energy_eV_per_atom": 6.65, "band_gap_eV": 0.0, "states_at_fermi_level_per_eV_per_atom": 0.78, "unenhanced_sommerfeld_coefficient_mJ_per_K2_per_mol_of_atoms": 1.83, "density_g_per_cm3": 19.73, "volume_Å3_per_atom": 15.99, "magnetic_order": "none", "formation_energy_with_spin_orbit_eV_per_atom": -0.654, "band_gap_with_spin_orbit_eV": 0.0, "states_at_fermi_level_with_spin_orbit_per_eV_per_atom": 0.78, "dimensions_of_bonding": 3, "is_polar": false, "nearest_neighbours_Å": {"Hf–Ir": 2.8, "Ir–Au": 2.8}, "neighbours": {"Hf": "8 Ir at 2.80 Å and 4 Au at 2.88 Å [cuboctahedron]", "Ir": "4 Hf at 2.80 Å, 4 Au at 2.80 Å and 4 Ir at 2.88 Å [cuboctahedron]", "Au": "8 Ir at 2.80 Å and 4 Hf at 2.88 Å [cuboctahedron]"}, "shortest_distances_of_other_pairs_Å": {"Hf–Hf": 3.85, "Au–Au": 3.85}, "lowest_mixture_of_other_formulas": [{"formula": "HfIr3", "space_group": "Pm-3m", "share_of_atoms": 0.667, "formation_energy_eV_per_atom": -0.848, "structure_is_from": "the Materials Project"}, {"formula": "HfAu3", "space_group": "Pmmn", "share_of_atoms": 0.333, "formation_energy_eV_per_atom": -0.505, "structure_is_from": "the Materials Project"}], "energy_above_that_mixture_meV_per_atom": 93}, "structure": {"cell": {"a": 4.075, "c": 3.85}, "sites": [["Hf", "1a", 0, 0, 0], ["Ir", "2e", 0, 0.5, 0.5], ["Au", "1c", 0.5, 0.5, 0]], "relaxed_in": "r²SCAN", "before_relaxation": {"source": "a calculated one from the Alexandria database", "space_group": "P4/mmm", "cell": {"a": 4.099, "c": 3.885}, "sites": [["Hf", "1a", 0, 0, 0], ["Ir", "2e", 0, 0.5, 0.5], ["Au", "1c", 0.5, 0.5, 0]]}}, "run_times": {"relaxation_and_ground_state": ["The learned potential PET-MAD, first guess at the structure, which DFT may not use (4 atoms): 10 s on 4 vCPUs (AMD EPYC).", "Our DFT code, r²SCAN single point, 13 runs: from 3 s (4 atoms, 490 k-points, light settings) to 17 s (8 atoms, 288 k-points, spin-polarised, light settings) on 4 vCPUs, summing to 1.9 min.", "Our DFT code, r²SCAN relaxation (4 atoms, 588 k-points, 5 steps): 16 s on 4 vCPUs (Intel Xeon).", "Our DFT code, r²SCAN relaxation, 3 runs (4 atoms, 3,072 k-points): from 16 s (4 steps) to 99 s (spin-polarised, 5 steps) on 16 vCPUs (Intel Xeon), summing to 3.0 min.", "Our DFT code, r²SCAN single point with band energies (4 atoms, 686 k-points, bands at 307 k-points): 31 s on 4 vCPUs (Intel Xeon).", "Our DFT code, r²SCAN single point with density of states (4 atoms, 2,000 k-points): 16 s on 4 vCPUs (Intel Xeon).", "Our DFT code, r²SCAN+SOC single point with density of states (4 atoms, 2,000 k-points): 21 s on 16 vCPUs (Intel Xeon).", "Together these used 66 vCPU-minutes."]}}